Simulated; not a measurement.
{"title": "Selective deposition: binding and first reactions of Hf(OiPr)₄ [tetraisopropoxohafnium] on bare Mo(110)", "notation": "A star marks what is bound to the surface. OiPr is isopropoxo.", "series": [{"series": "Selective deposition: Hf(OiPr)₄ [tetraisopropoxohafnium] on each surface", "what_changes": "the surface"}, {"series": "Selective deposition: each precursor on bare Mo(110)", "what_changes": "the precursor"}], "method": {"slab": "The slab was cut from the bulk crystal, with 4 atomic layers. The lowest 2 are held at the bulk's places. Its pattern was then repeated in a wider cell. For this record DFT relaxed all but the 44 held atoms of the slab's 88 (Mo₈₈), in a periodic cell of 12.96 by 13.34 Å at 117° (1.54 nm²) that is 30 Å high.", "dft": "Plane-wave PAW DFT, with a cutoff of 540 eV (around which the plane waves fade out), a 3×3 mesh of k-points shifted from Γ by 0.5 and 0.5 of a step, Gaussian smearing of 0.2 eV and a dipole correction. Each gas is one molecule in a box, at the same cutoff. Structures were converged on r²SCAN+rVV10's own forces, to 0.03 eV/Å unless a doubt says otherwise, by our optimiser, in which a learned potential only chooses the next point. Each energy is then a single point with a search for lower electronic states, magnetic ones included. The values in optB88-vdW, rev-vdW-DF2 and RPBE are such single points on r²SCAN+rVV10's structures, and not those methods' own minima or saddles. RPBE has no dispersion term, so can put a state that dispersion binds, as it does a large adsorbed molecule, far too high.", "search_for_poses": "Poses of the whole molecule were proposed by the learned potential PET-MAD-S 1.6.0 and another learned potential, from 240 starts and by brief heating. DFT relaxed 6 of the lowest. The bound state is the lowest that stayed whole, of those and of the reactions' own starts, and a lower one may exist.", "search_for_reactions": "The sorts of reaction were chosen by rule, from the molecule's groups and the face's sites. Each was searched with the potential PET-MAD (PET-MAD-S 1.6, learned from r²SCAN without spin), with D3(BJ) added, from many docked starts at a few sites of each kind and from the lowest poses, by climbing from half-made bonds and by driving them. DFT followed the likeliest paths of the likeliest sorts, going by their tops and by how firmly their products are held. A product is its own path's, and a lower one may lie at another site. A saddle has a negative curvature in DFT, and was followed down on both sides. No barrier was searched for between the gas, the bound state and a path's own start. A lower path, or another reaction altogether, may exist.", "warnings": "The optimiser's points go through the program's interface for dynamics, which can warn of a trajectory's energy whenever the search jumps to an unrelated structure. A real change of electronic state at a given structure shows against its single point, and is then listed as a doubt.", "states": "All of these are r²SCAN+rVV10's, unless a key names another method. An atom's number is its place in the cell, and a bonded neighbour is any atom within about 1.3 times the sum of the covalent radii, which at a saddle can be a mere contact. Energies count from the surface before the step, with any arriving gas far away. An imaginary wavenumber is from DFT's curvature along a direction that the optimiser's model gave, so its size is a lower limit. Where a molecule has no bound empty level, its LUMO is a state of its box. A d band's centre is taken from 10 eV below the Fermi level to 5 eV above. The dipole is the whole cell's, and is positive where its positive end is on top. Lists of vibrations hold the other atoms still, and so can give a smaller imaginary one. Positions are those of the molecule and the atoms that hold it, with the vacuum along +z."}, "known_errors": ["This method's transition states missed our check against measurements: r²SCAN+rVV10 put 18 of 19, mostly of small molecules on silicon and metals, lower against the gas than experiments do, and was off by 0.38 eV on average (76% of their mean size, or 3.7 decades in a rate at 250 °C), and rev-vdW-DF2 by 0.30 eV (59%). A second check judged r²SCAN+rVV10's mean errors by pass marks that we fixed beforehand. Its measurements are mostly of small molecules, and its desorptions mostly of weakly bound ones, near 200 K. The 55 free-energy barriers to desorption from metals were 22% off, mostly too high, which passes, but is no better than guessing one value for all (rev-vdW-DF2 was 30% off, mostly too low, and misses). Without Au and Ag r²SCAN+rVV10's error is 32%, which would miss. The 31 on bare oxides and graphite were 18% off, which passes (rev-vdW-DF2 was 29% off, and misses). The 20 prefactors of desorption were 1.5 decades off, mostly too high, which only just passes, but is no better than guessing one value for all. The 16 free-energy barriers to a first reaction on metals were 26% off, mostly too low, which misses (rev-vdW-DF2 was 26% off, mostly too low, and misses). The 14 free-energy barriers to a layer's decomposition on metals were 51% off, mostly too high, which misses, and is no better than guessing one value for all (rev-vdW-DF2 was 50% off, and misses). The worst was four times too high, in a perfect layer that left its fragments no free site, and 3 more layers gave no value. The 10 chances that a precursor reacts at a collision were 4.2 decades off, too high in 8, which misses, and is no better than guessing one value for all (rev-vdW-DF2 was 4.0 decades off, too high in 8, and misses). About half of those references are our estimates from the dose that saturates a face, whereas the calculation is for its best site. The 12 chances that H₂ or CH₄ reacts at a collision with a metal were 1.6 decades off, too high in 12, which passes (rev-vdW-DF2 was 1.0 decades off, too high in 10, and passes). The 43 full layers' densities were 27% off, which misses. On metals the outcome was right for 42 of 43 molecules that react on heating, and 18 of 27 that leave whole, which misses. Another 5 of its slowest cases hadn't ended. No rate was checked for a precursor of Mo, Ru or Hf, on a native oxide, or for any precursor on a layer.", "In r²SCAN+rVV10, 39 bound states moved by 0.02 eV on average (1% of the binding), and by 0.2 eV at most. The tops of 34 fastest reactions moved by 0.11 eV (11% of the barrier): four were lower by 0.1 to 0.5 eV, and three were higher, the worst by 0.8 and 1.2 eV. Once a slower reaction's top fell by 0.5 eV, which made it the fastest. Both searches share their potentials and their rules for sites, so they can miss the same path.", "Outside the rates, energies are electronic ones, extrapolated to no smearing, with no zero-point, thermal or entropy terms and no spin–orbit coupling. They hold for this slab and coverage, and the slab's size wasn't varied for this case.", "The face is one ideal slab, without steps, defects or impurities other than any that its description names, and it carries one such molecule in each cell.", "These are calculated steps on ideal slabs, and no forecast of whether or where a film grows, even where the methods agree. A rule that we built on such steps called 22 of 50 published cases of selective deposition rightly (44%), where always saying “no selectivity” gets 25."], "binding": {"value": {"quantity": "adsorption energy, which is negative where it binds. With its sign turned it's the barrier to desorption, if none lies in the way of adsorption", "eV": {"r²SCAN+rVV10": -3.72, "optB88-vdW": -3.37, "rev-vdW-DF2": -3.17, "RPBE": 0.21}, "agreement": "The slab's 3 methods with dispersion agree on the sign, and span 0.55 eV, or 15% of r²SCAN+rVV10's value. RPBE, without dispersion, has the opposite sign to r²SCAN+rVV10."}, "relaxed_poses_above_the_lowest_in_r²SCAN+rVV10_eV": "0.00, 0.06, 0.06, 0.19, 0.20, 0.20. These are the relaxations' own energies, before any search for a lower magnetic state.", "held_by": "4 bonds between its Hf and the face's Mo and 3 bonds between its O and the face's Mo", "shortest_distances_Å": {"its Hf to the face's Mo": 2.82, "its O to the face's Mo": 2.11}, "its_most_stretched_bond": "Hf–O, by 11%", "states": {"the surface alone": {"bonded_neighbours_Å": {"Mo74": "10 Mo at 2.65 to 3.14", "Mo79": "10 Mo at 2.65 to 3.14"}, "bader_charges_e": {"Mo74": -0.06, "Mo79": -0.06}, "work_function_eV": 4.75, "d_band_centres_from_the_fermi_level_eV": {"Mo74": -0.33, "Mo79": -0.33}, "dipole_e_Å": 0.1}, "the free molecule": {"bonded_neighbours_Å": {"Hf89": "O104 1.92, O115 1.92, O126 1.92, O93 1.92", "O104": "C102 1.40, Hf89 1.92"}, "bader_charges_e": {"Hf89": 2.64, "O104": -1.27}, "homo_lumo_gap_eV": {"r²SCAN+rVV10": 5.94}}, "the bound molecule": {"bonded_neighbours_Å": {"Mo74": "O104 2.11, 10 Mo at 2.71 to 3.21, Hf89 3.17", "Mo79": "10 Mo at 2.62 to 3.28, Hf89 2.82", "Hf89": "O93 1.93, O126 2.09, O104 2.12, O115 2.13, Mo79 2.82, Mo85 3.05, Mo74 3.17, Mo88 3.18", "O104": "C102 1.44, Mo74 2.11, Hf89 2.12"}, "bader_charges_e": {"Mo74": 0.3, "Mo79": -0.3, "Hf89": 2.23, "O104": -1.23, "sum over the atoms from the gas": -0.57}, "work_function_eV": 3.38, "dipole_e_Å": 1.24}}, "vibrations": {"method": "r²SCAN+rVV10, harmonic, with imaginary wavenumbers written as negative", "moving_atoms": "C12H28HfO4", "zero_point_energy_less_the_reactants_eV": -0.05, "wavenumbers_per_cm": [3127, 3117, 3110, 3107, 3100, 3100, 3098, 3097, 3094, 3089, 3085, 3077, 3057, 3053, 3039, 3039, 3029, 3016, 3005, 3000, 2974, 2968, 2938, 2890, 2881, 2822, 2812, 2803, 1494, 1492, 1489, 1481, 1478, 1476, 1475, 1468, 1465, 1464, 1460, 1459, 1455, 1449, 1430, 1426, 1392, 1389, 1385, 1376, 1373, 1368, 1368, 1358, 1349, 1347, 1345, 1340, 1336, 1336, 1333, 1311, 1181, 1180, 1163, 1157, 1153, 1148, 1145, 1134, 1124, 1113, 1103, 1096, 1023, 946, 938, 937, 932, 930, 928, 921, 919, 914, 884, 882, 857, 839, 829, 828, 547, 542, 533, 523, 514, 456, 445, 429, 422, 418, 407, 401, 356, 345, 326, 308, 301, 281, 277, 261, 251, 247, 242, 228, 228, 220, 205, 199, 168, 162, 149, 133, 124, 118, 106, 102, 100, 90, 84, 72, 65, 60, 55, 52, 37, 29, 14]}, "positions_Å": "Mo74 0.74 5.42 12.77; Mo79 -1.94 4.89 12.52; Mo85 0.44 2.64 12.67; Mo88 -2.31 2.19 12.75; Hf89 -0.98 3.98 15.01; C90 -3.05 6.74 16.70; C91 -2.46 5.58 17.48; C92 -3.53 4.81 18.24; O93 -1.78 4.70 16.61; H94 -3.52 7.46 17.37; H95 -3.80 6.38 15.99; H96 -2.27 7.25 16.13; H97 -1.72 5.96 18.20; H98 -4.03 5.45 18.97; H99 -3.08 3.96 18.77; H100 -4.28 4.43 17.54; C101 1.01 7.27 16.23; C102 1.58 5.94 15.78; C103 1.88 5.01 16.93; O104 0.66 5.31 14.87; H105 0.08 7.11 16.78; H106 0.80 7.92 15.37; H107 1.73 7.79 16.87; H108 2.51 6.12 15.21; H109 2.29 4.07 16.55; H110 0.97 4.80 17.49; H111 2.61 5.46 17.60; C112 -4.54 2.03 15.67; C113 -3.09 1.67 15.89; C114 -2.88 0.17 15.96; O115 -2.24 2.26 14.90; H116 -4.98 1.41 14.86; H117 -4.67 3.09 15.44; H118 -5.15 1.79 16.55; H119 -2.79 2.13 16.85; H120 -1.83 -0.09 16.06; H121 -3.44 -0.26 16.80; H122 -3.28 -0.30 15.04; C123 0.28 1.56 17.03; C124 0.80 1.38 15.61; C125 2.29 1.08 15.64; O126 0.53 2.54 14.83; H127 -0.79 1.77 17.04; H128 0.81 2.37 17.52; H129 0.45 0.64 17.60; H130 0.27 0.53 15.13; H131 2.77 1.28 14.66; H132 2.49 0.05 15.93; H133 2.81 1.75 16.34"}, "reactions": [{"sort": "scission of one of its C–H bonds", "equation": "Hf(OiPr)₄ → C₁₂H₂₇HfO₄* + H*, by C–H scission", "reacting_bonds": {"where_the_path's_search_began": "at a C bonded to one C and three H, over one Mo atom", "bonds_to_break": ["C125–H131"], "pairs_that_the_search_drew_together": ["H131–Mo81", "C125–Mo81"]}, "outcome": "One saddle was found on the path.", "values": [{"quantity": "barrier, from the bound molecule to the highest saddle", "eV": {"r²SCAN+rVV10": 0.63, "optB88-vdW": 0.69, "rev-vdW-DF2": 0.6, "RPBE": 0.82}, "agreement": "The slab's 3 methods with dispersion span 0.09 eV, or 14% of r²SCAN+rVV10's value."}, {"quantity": "energy of the highest saddle, from the reactants apart", "eV": {"r²SCAN+rVV10": -3.09, "optB88-vdW": -2.68, "rev-vdW-DF2": -2.56, "RPBE": 1.03}, "agreement": "The slab's 3 methods with dispersion agree on the sign, and span 0.53 eV, or 17% of r²SCAN+rVV10's value. RPBE, without dispersion, has the opposite sign to r²SCAN+rVV10."}, {"quantity": "reaction energy with all the products on the surface, from the reactants apart", "eV": {"r²SCAN+rVV10": -4.39, "optB88-vdW": -3.87, "rev-vdW-DF2": -3.76, "RPBE": -0.25}, "agreement": "The slab's 3 methods with dispersion agree on the sign, and span 0.63 eV, or 14% of r²SCAN+rVV10's value. RPBE, without dispersion, has the same sign as r²SCAN+rVV10."}], "states": [{"state": "the path's start", "is": "a minimum", "energy_eV": -3.72, "lengths_Å": {"C125–H131": 1.11, "H131–Mo81": 2.24, "C125–Mo81": 3.16}, "bonded_neighbours_Å": {"Mo81": "10 Mo at 2.62 to 3.12", "C125": "H132 1.09, H133 1.09, H131 1.11, C124 1.52", "H131": "C125 1.11"}, "bader_charges_e": {"Mo81": -0.01, "C125": 0.01, "H131": -0.06, "sum over the atoms from the gas": -0.57}, "work_function_eV": 3.38, "dipole_e_Å": 1.24, "other_bonds_since_the_reactants": "Mo74–Hf89, Mo74–O104, Mo79–Hf89, Mo85–Hf89, Mo85–O126, Mo88–Hf89 and Mo88–O115 formed"}, {"state": "the saddle", "is": "a saddle", "energy_eV": -3.09, "lengths_Å": {"C125–H131": 1.52, "H131–Mo81": 1.83, "C125–Mo81": 2.4}, "imaginary_wavenumber_per_cm": 1102, "bonded_neighbours_Å": {"Mo81": "H131 1.83, C125 2.40, 10 Mo at 2.71 to 3.14", "C125": "H132 1.09, H133 1.10, C124 1.52, Mo81 2.40", "H131": "Mo81 1.83"}, "bader_charges_e": {"Mo81": 0.22, "C125": -0.23, "H131": -0.18, "sum over the atoms from the gas": -0.96}, "work_function_eV": 3.43, "dipole_e_Å": 1.19, "other_bonds_since_the_reactants": "Mo74–Hf89, Mo74–O104, Mo79–Hf89, Mo85–Hf89, Mo85–O126, Mo88–Hf89 and Mo88–O115 formed"}, {"state": "the path's end", "is": "a minimum", "energy_eV": -4.39, "lengths_Å": {"C125–H131": 3.09, "H131–Mo81": 1.92, "C125–Mo81": 2.43}, "bonded_neighbours_Å": {"Mo81": "H131 1.92, H133 2.10, C125 2.43, 10 Mo at 2.67 to 3.14", "C125": "H132 1.10, H133 1.13, C124 1.52, Mo86 2.26, Mo81 2.43", "H131": "Mo81 1.92, Mo76 2.01, Mo80 2.05"}, "bader_charges_e": {"Mo81": 0.32, "C125": -0.42, "H131": -0.49, "sum over the atoms from the gas": -1.49}, "work_function_eV": 3.48, "dipole_e_Å": 1.15, "other_bonds_since_the_reactants": "Mo74–Hf89, Mo74–O104, Mo76–H131, Mo79–Hf89, Mo80–H131, Mo81–H133, Mo85–Hf89, Mo85–O126 and 3 more formed"}], "vibrations_at_its_top": {"method": "r²SCAN+rVV10, harmonic, with imaginary wavenumbers written as negative", "moving_atoms": "C12H28HfO4", "zero_point_energy_less_the_reactants_eV": -0.23, "wavenumbers_per_cm": [3120, 3115, 3111, 3108, 3106, 3099, 3097, 3091, 3084, 3083, 3072, 3064, 3058, 3053, 3048, 3015, 3005, 3004, 2999, 2994, 2983, 2964, 2951, 2901, 2834, 2768, 2673, 1678, 1495, 1489, 1481, 1478, 1475, 1473, 1470, 1470, 1465, 1459, 1458, 1452, 1449, 1429, 1411, 1390, 1389, 1375, 1373, 1372, 1369, 1362, 1359, 1346, 1341, 1340, 1336, 1335, 1308, 1278, 1192, 1184, 1181, 1165, 1148, 1145, 1141, 1121, 1118, 1114, 1108, 1099, 1051, 1014, 958, 946, 937, 931, 930, 928, 921, 920, 912, 889, 856, 850, 842, 828, 677, 577, 539, 532, 530, 505, 463, 454, 447, 430, 425, 414, 407, 404, 349, 336, 332, 313, 309, 293, 278, 274, 254, 249, 248, 230, 227, 220, 211, 191, 169, 161, 151, 136, 120, 115, 114, 107, 97, 92, 87, 74, 62, 55, 45, 41, 34, 18, -1103]}, "positions_Å": {"the saddle": "Mo74 0.75 5.42 12.74; Mo81 2.65 0.50 12.65; Mo85 0.43 2.65 12.60; Mo88 -2.30 2.18 12.76; Hf89 -0.89 3.96 14.99; C90 -2.49 7.06 16.61; C91 -2.54 5.68 17.25; C92 -3.97 5.18 17.35; O93 -1.76 4.77 16.52; H94 -3.04 7.79 17.21; H95 -2.94 7.02 15.61; H96 -1.46 7.41 16.50; H97 -2.11 5.74 18.26; H98 -4.57 5.84 17.97; H99 -4.00 4.18 17.77; H100 -4.42 5.16 16.35; C101 1.46 7.08 16.28; C102 1.85 5.77 15.65; C103 2.27 4.72 16.66; O104 0.78 5.28 14.85; H105 0.67 6.93 17.02; H106 1.10 7.78 15.52; H107 2.32 7.54 16.78; H108 2.71 5.95 14.97; H109 2.59 3.81 16.15; H110 1.44 4.49 17.34; H111 3.11 5.09 17.26; C112 -4.40 1.92 15.74; C113 -2.93 1.63 15.93; C114 -2.66 0.14 16.00; O115 -2.13 2.24 14.90; H116 -4.81 1.30 14.92; H117 -4.58 2.98 15.53; H118 -4.97 1.64 16.63; H119 -2.61 2.10 16.87; H120 -1.60 -0.08 16.09; H121 -3.19 -0.31 16.84; H122 -3.04 -0.35 15.09; C123 0.75 1.34 16.81; C124 1.01 1.29 15.30; C125 2.46 0.93 15.01; O126 0.64 2.53 14.72; H127 -0.28 1.64 17.01; H128 1.42 2.05 17.29; H129 0.91 0.35 17.25; H130 0.35 0.49 14.88; H131 3.40 1.53 13.96; H132 2.66 -0.12 15.21; H133 3.11 1.50 15.68", "the path's end": "Mo74 0.76 5.41 12.74; Mo76 5.33 1.08 12.61; Mo80 3.11 3.27 12.57; Mo81 2.66 0.52 12.66; Mo85 0.41 2.67 12.63; Mo86 0.06 -0.07 12.65; Mo88 -2.31 2.18 12.76; Hf89 -0.94 4.02 15.00; C90 -3.19 6.59 16.85; C91 -2.34 5.56 17.57; C92 -3.16 4.71 18.52; O93 -1.70 4.72 16.63; H94 -3.67 7.26 17.57; H95 -3.96 6.10 16.26; H96 -2.58 7.19 16.16; H97 -1.55 6.07 18.14; H98 -3.61 5.33 19.30; H99 -2.53 3.95 19.00; H100 -3.96 4.20 17.98; C101 0.89 7.39 16.08; C102 1.56 6.08 15.74; C103 1.88 5.25 16.96; O104 0.71 5.33 14.85; H105 -0.05 7.22 16.61; H106 0.65 7.96 15.17; H107 1.54 8.01 16.70; H108 2.49 6.29 15.19; H109 2.40 4.33 16.66; H110 0.97 4.98 17.49; H111 2.53 5.81 17.63; C112 -4.42 2.19 15.85; C113 -2.99 1.72 15.95; C114 -2.90 0.20 15.93; O115 -2.19 2.29 14.90; H116 -4.94 1.71 15.00; H117 -4.48 3.28 15.73; H118 -4.99 1.91 16.74; H119 -2.56 2.09 16.89; H120 -1.87 -0.16 15.96; H121 -3.45 -0.22 16.78; H122 -3.39 -0.19 15.02; C123 1.67 1.61 16.64; C124 0.73 1.35 15.48; C125 1.19 0.21 14.58; O126 0.54 2.57 14.74; H127 1.27 2.38 17.30; H128 2.64 1.94 16.26; H129 1.81 0.70 17.22; H130 -0.26 1.07 15.86; H131 3.77 1.69 13.71; H132 0.88 -0.74 15.02; H133 2.32 0.12 14.69"}}, {"sort": "scission of its Hf–OiPr bond", "equation": "Hf(OiPr)₄ → Hf(OiPr)₃* + OiPr*", "reacting_bonds": {"where_the_path's_search_began": "with the molecule's Hf brought to a Mo atom bonded to ten Mo, and its O to a Mo atom bonded to ten Mo", "bonds_to_break": ["Hf89–O126"], "pairs_that_the_search_drew_together": ["Hf89–Mo80", "O126–Mo76"]}, "outcome": "One saddle was found on the path. The product has a lower form, which a learned potential found and DFT relaxed, and the way to it wasn't calculated. The reaction energy is that form's.", "values": [{"quantity": "barrier, from the bound molecule to the highest saddle", "eV": {"r²SCAN+rVV10": 0.5, "optB88-vdW": 0.48, "rev-vdW-DF2": 0.46, "RPBE": 0.41}, "agreement": "The slab's 3 methods with dispersion span 0.04 eV, or 8% of r²SCAN+rVV10's value."}, {"quantity": "energy of the highest saddle, from the reactants apart", "eV": {"r²SCAN+rVV10": -3.23, "optB88-vdW": -2.89, "rev-vdW-DF2": -2.7, "RPBE": 0.62}, "agreement": "The slab's 3 methods with dispersion agree on the sign, and span 0.53 eV, or 16% of r²SCAN+rVV10's value. RPBE, without dispersion, has the opposite sign to r²SCAN+rVV10."}, {"quantity": "reaction energy with all the products on the surface, from the reactants apart", "eV": {"r²SCAN+rVV10": -3.97, "optB88-vdW": -3.64, "rev-vdW-DF2": -3.45, "RPBE": -0.27}, "agreement": "The slab's 3 methods with dispersion agree on the sign, and span 0.52 eV, or 13% of r²SCAN+rVV10's value. RPBE, without dispersion, has the same sign as r²SCAN+rVV10."}], "states": [{"state": "the saddle", "is": "a saddle", "energy_eV": -3.23, "lengths_Å": {"Hf89–O126": 2.82, "Hf89–Mo80": 2.94, "O126–Mo76": 2.24}, "imaginary_wavenumber_per_cm": 158, "bonded_neighbours_Å": {"Mo76": "O126 2.24, 10 Mo at 2.67 to 3.28, Hf89 2.81", "Mo80": "O115 2.20, 10 Mo at 2.70 to 3.28, Hf89 2.94", "Hf89": "O104 1.92, O115 2.00, O93 2.03, Mo76 2.81, Mo80 2.94, Mo81 3.12, Mo75 3.39", "O126": "C124 1.45, Mo77 2.13, Mo76 2.24"}, "bader_charges_e": {"Mo76": -0.02, "Mo80": 0.15, "Hf89": 2.11, "O126": -1.21, "sum over the atoms from the gas": -0.68}, "work_function_eV": 3.18, "dipole_e_Å": 1.41, "other_bonds_since_the_reactants": "Mo75–Hf89, Mo77–O126, Mo80–O115, Mo81–Hf89 and Mo81–O93 formed"}, {"state": "the settled product", "bonded_neighbours_Å": {"Mo76": "10 Mo at 2.64 to 3.21, Hf89 2.76", "Mo80": "O115 2.20, 10 Mo at 2.70 to 3.21, Hf89 3.09", "Hf89": "O104 1.92, O93 2.01, O115 2.02, Mo76 2.76, Mo81 3.07, Mo80 3.09, Mo75 3.50", "O126": "C124 1.46, Mo72 2.14, Mo73 2.21, Mo77 2.21"}, "bader_charges_e": {"Mo76": -0.34, "Mo80": 0.2, "Hf89": 2.06, "O126": -1.2}, "work_function_eV": 3.34, "dipole_e_Å": 1.28}]}], "rates": {"about": "Rates are by transition-state theory, from each named method's energies on r²SCAN+rVV10's structures, with a value for each temperature. The spread is the range of the methods' logarithms. rev-vdW-DF2 and optB88-vdW are close kin, so their agreement shows little. Gases are ideal, with their translation, rigid rotation, symmetry number and spin. Calculated vibrations are r²SCAN+rVV10's harmonic ones, of the whole molecule and of the surface's light atoms that it engages. A small imaginary one counts as real, and any under 50 cm⁻¹ is raised to that. Estimated vibrations come from a rule of ours, which turns a gas's rigid motions into soft vibrations and is fitted to calculated ones, so their prefactors are only typical ones. On 919 calculated states, most of them outside that fit, it misses the free energy's thermal part by 12% on average (about 13-fold in a rate at 280 °C), and by far more with bulky ligands, so it's shifted to match a like calculated state where there is one. Every site is taken to cover 0.2 nm², to match the calculated one, to ignore its neighbours and to trap each molecule that strikes it while it's empty. Desorption follows from that by detailed balance. “At once” marks a constant over kT/h, about 10¹³ s⁻¹, where this theory fails and no spread is given. A reaction's rate is how fast an unreacted site is converted for good, if that were its only reaction. A product can fall back until its by-product leaves, or until a further step uses it up, which is assumed to take a second. Only the time that a site spends unreacted is counted, so a rate can exceed that step's. An H atom that splits off an arriving molecule on a metal is assumed not to return. The rate includes the wait for a molecule, so it can't exceed the collisions, and methods that all reach that limit may still differ on the barrier. Tunnelling, other conformers and a weakly bound molecule's free gliding are left out, so the spread isn't the whole error. These are single steps on an ideal face, and not rates of growth.", "celsius": [150, 250, 350, 450], "gas_pressure_Pa": 10, "log10_collisions_with_a_site_per_second": [4.1, 4.1, 4.0, 4.0], "the_whole_molecule": {"vibrations": "calculated", "entropy_of_adsorption_J_per_mol_K_at_250_C_and_1_bar": -282, "desorption": {"log10_prefactor_per_second_at_250_C": 22.6, "arrhenius_activation_energy_eV_at_250_C": {"r²SCAN+rVV10": 3.73, "rev-vdW-DF2": 3.18, "optB88-vdW": 3.38}, "log10_rate_constant_per_second": {"r²SCAN+rVV10": [-21.9, -13.4, -7.6, -3.5], "rev-vdW-DF2": [-15.3, -8.0, -3.1, 0.4], "optB88-vdW": [-17.7, -10.0, -4.8, -1.1], "spread": [6.6, 5.4, 4.5, 3.9]}}, "log10_share_of_sites_taken_if_it_did_not_react": {"r²SCAN+rVV10": [0.0, 0.0, 0.0, 0.0], "rev-vdW-DF2": [0.0, 0.0, 0.0, 0.0], "optB88-vdW": [0.0, 0.0, 0.0, 0.0], "spread": [0.0, 0.0, 0.0, 0.0]}}, "reactions": [{"equation": "Hf(OiPr)₄ → C₁₂H₂₇HfO₄* + H*, by C–H scission", "vibrations": "calculated and estimated", "over_its_transition_state_from_the_bound_molecule": {"log10_prefactor_per_second_at_250_C": 12.6, "arrhenius_activation_energy_eV_at_250_C": {"r²SCAN+rVV10": 0.47, "rev-vdW-DF2": 0.45, "optB88-vdW": 0.53}, "log10_rate_constant_per_second": {"r²SCAN+rVV10": [7.0, 8.1, 8.8, 9.3], "rev-vdW-DF2": [7.3, 8.3, 9.0, 9.5], "optB88-vdW": [6.3, 7.5, 8.3, 8.9], "spread": [1.0, 0.8, 0.7, 0.6]}}, "log10_reverse_rate_constant_per_second": {"r²SCAN+rVV10": [-2.3, 0.3, 2.1, 3.4], "rev-vdW-DF2": [-1.2, 1.2, 2.8, 4.0], "optB88-vdW": [-1.1, 1.3, 2.9, 4.1], "spread": [1.2, 1.0, 0.8, 0.7]}, "log10_chance_that_a_colliding_molecule_reacts_before_it_leaves": {"r²SCAN+rVV10": [0.0, 0.0, 0.0, 0.0], "rev-vdW-DF2": [0.0, 0.0, 0.0, 0.0], "optB88-vdW": [0.0, 0.0, 0.0, 0.0], "spread": [0.0, 0.0, 0.0, 0.0]}, "log10_rate_per_site_per_second_if_it_were_the_only_reaction": {"r²SCAN+rVV10": [4.1, 4.1, 4.0, 4.0], "rev-vdW-DF2": [4.1, 4.1, 4.0, 4.0], "optB88-vdW": [4.1, 4.1, 4.0, 4.0], "spread": [0.0, 0.0, 0.0, 0.0]}}, {"equation": "Hf(OiPr)₄ → Hf(OiPr)₃* + OiPr*", "note": "By r²SCAN+rVV10 at 250 °C its product mostly falls back, so its rate rests on the assumed further step, and would be higher if that is quicker, as when its parts move apart on the metal or one of them desorbs.", "vibrations": "calculated", "over_its_transition_state_from_the_bound_molecule": {"log10_prefactor_per_second_at_250_C": 13.6, "log10_rate_constant_per_second": {"r²SCAN+rVV10": [7.5, 8.7, 9.4, 10.0], "rev-vdW-DF2": [7.9, 9.0, 9.7, 10.3], "optB88-vdW": [7.7, 8.8, 9.6, 10.2], "spread": [0.4, 0.3, 0.3, 0.3]}}, "log10_rate_per_site_per_second_if_it_were_the_only_reaction": {"r²SCAN+rVV10": [3.6, 3.2, 2.9, 2.7], "rev-vdW-DF2": [3.9, 3.5, 3.2, 3.0], "optB88-vdW": [3.8, 3.4, 3.1, 2.9], "spread": [0.3, 0.3, 0.3, 0.3]}}]}, "run_times": ["placing of the adsorbate's starts, by geometry alone: 13 s on 4 vCPUs (Intel Xeon).", "relaxations with a learned potential, and not DFT, 2 runs (133 atoms): 2 to 62 s each on one shared H100.", "anneals by molecular dynamics, and relaxations with a learned potential, and not DFT, 3 runs (133 atoms): 35 to 76 s each on one shared H100.", "search for poses with the learned potential PET-MAD-S 1.6.0 and D3 (133 atoms): 1,667 s on 16 vCPUs (AMD EPYC).", "r²SCAN+rVV10 relaxation, with the learned potential PET-MAD choosing the steps, 9 runs (88 to 133 atoms): 121 to 1,017 s each on 32 vCPUs (AMD EPYC, Intel Xeon).", "r²SCAN+rVV10 single point, with a search for lower electronic states, 10 runs (88 to 133 atoms): 851 to 3,274 s each on 32 vCPUs (AMD EPYC, Intel Xeon).", "r²SCAN+rVV10 relaxation of a molecule in the DFT code, with the learned potential PET-MAD choosing the steps (45 atoms): 133 s on 16 vCPUs (AMD EPYC).", "r²SCAN+rVV10 single point of a molecule in the DFT code, with a search for lower electronic states (45 atoms): 87 s on 16 vCPUs (AMD EPYC).", "search for the step's paths with the learned potential PET-MAD and D3(BJ), 2 runs (133 atoms): 2,116 to 3,789 s each on 32 vCPUs (AMD EPYC).", "r²SCAN+rVV10 search for saddles and their ends in the DFT code, with the learned potential PET-MAD choosing the steps, 2 runs (133 atoms): 5,559 to 19,358 s each on 32 vCPUs (AMD EPYC, Intel Xeon).", "rev-vdW-DF2 single point of a molecule in the DFT code, with a search for lower electronic states (45 atoms): 51 s on 16 vCPUs (AMD EPYC).", "optB88-vdW single point of a molecule in the DFT code, with a search for lower electronic states (45 atoms): 54 s on 16 vCPUs (AMD EPYC).", "RPBE single point of a molecule in the DFT code, with a search for lower electronic states (45 atoms): 47 s on 16 vCPUs (AMD EPYC).", "rev-vdW-DF2 single point, with a search for lower electronic states, 2 runs (88 to 133 atoms): 655 to 840 s each on 32 vCPUs (Intel Xeon).", "optB88-vdW single point, with a search for lower electronic states, 2 runs (88 to 133 atoms): 581 to 852 s each on 32 vCPUs (Intel Xeon).", "RPBE single point, with a search for lower electronic states, 2 runs (88 to 133 atoms): 459 to 468 s each on 32 vCPUs (AMD EPYC, Intel Xeon).", "rev-vdW-DF2 single points on 3 structures in the DFT code, with a search for lower electronic states, 2 runs (133 atoms): 1,668 to 1,691 s each on 32 vCPUs (AMD EPYC).", "optB88-vdW single points on 3 structures in the DFT code, with a search for lower electronic states, 2 runs (133 atoms): 2,986 to 4,768 s each on 32 vCPUs (Intel Xeon).", "RPBE single points on 3 structures in the DFT code, with a search for lower electronic states, 2 runs (133 atoms): 1,546 to 2,115 s each on 32 vCPUs (AMD EPYC).", "r²SCAN+rVV10 force constants by finite differences in the DFT code, 36 runs (133 atoms): 1,822 to 12,390 s each on 32 vCPUs (AMD EPYC, Intel Xeon).", "r²SCAN+rVV10 force constants by finite differences in the DFT code, 2 runs (45 atoms): 2,015 to 2,165 s each on 16 vCPUs (AMD EPYC)."]}